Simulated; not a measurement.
{"formula": "Y2Mn2GeSiC", "space_group": "Cm", "property": "electric field gradients and quadrupole couplings", "method": {"name": "r²SCAN", "program": "dft", "known_error": "In our tests on 74 crystals, none a known magnet or with a U, 83 quadrupole couplings lay typically 10% from the measured ones, but small ones can be far off, and in four salts with nearly degenerate d orbitals Fe's Mössbauer splittings were mostly 1.6 to 3 times too large."}, "notes": ["The gradients are for atoms at rest. Vzz is the tensor's principal value of largest size. A coupling is the size of eQVzz/h, for the isotope's tabulated quadrupole moment Q (Stone, IAEA, INDC(NDS)-0833, 2021). A site's number counts its element's sites in the structure's order.", "At Y1, Y2, Ge, Si and C, a coarser mesh of k-points may change the gradient by up to a quarter, or by 0.04 × 10²¹ V/m² where it is small.", "The gradients are those of the magnetic state, whose order, uneven filling of the orbitals or slight distortion can give a site a gradient or an asymmetry that the structure's symmetry forbids. Where it makes a site's atoms differ, the largest is given. An NQR line leaves out the hyperfine field of that order, which would split it.", "The remaining notes are on the crystal's structure and ground state.", "r²SCAN can give a metal moments that are too large, or that the real one lacks, and can choose the wrong order."], "caution": "Some of these results are doubtful; see the notes after them.", "structure": {"cell": {"a": 10.914, "b": 3.882, "c": 7.019, "beta": 127.49}, "sites": [["Y", "2a", 0, 0, 0], ["Y", "2a", 0.1318, 0, 0.5764], ["Mn", "2a", 0.3636, 0, 0.1991], ["Mn", "2a", 0.7651, 0, 0.3668], ["Ge", "2a", 0.4249, 0, 0.6135], ["Si", "2a", 0.7113, 0, 0.9688], ["C", "2a", 0.565, 0, 0.2863]], "relaxed_in": "r²SCAN", "starting_structure": "a calculated one from the Open Quantum Materials Database"}, "values": {"sites": {"Y1": {"Vzz_1e21_V_per_m2": -3.0, "asymmetry": 0.57}, "Y2": {"Vzz_1e21_V_per_m2": 3.07, "asymmetry": 0.83}, "Mn1": {"Vzz_1e21_V_per_m2": -5.03, "asymmetry": 0.16, "Vzz_axis": "towards a neighbouring C", "isotope": "55Mn", "quadrupole_coupling_size_MHz": 40.1, "highest_NQR_line_MHz": 12.0}, "Mn2": {"Vzz_1e21_V_per_m2": -5.03, "asymmetry": 0.46, "Vzz_axis": "towards a neighbouring C", "isotope": "55Mn", "quadrupole_coupling_size_MHz": 40.1, "highest_NQR_line_MHz": 11.6}, "Ge": {"Vzz_1e21_V_per_m2": 8.73, "asymmetry": 0.23, "isotope": "73Ge", "quadrupole_coupling_size_MHz": 41.4, "highest_NQR_line_MHz": 6.87}, "Si": {"Vzz_1e21_V_per_m2": 3.74, "asymmetry": 0.12}, "C": {"Vzz_1e21_V_per_m2": -2.1, "asymmetry": 0.22}}}, "ground_state": {"method": "r²SCAN", "program": "dft", "energy_above_hull_meV_per_atom": 2, "magnetic_order": "ferrimagnetic"}, "notes_on_the_results": {"notes": ["By Löwdin's projections, Mn1's d orbitals hold 5.70 electrons, and dxy + dx²−y² − (dxz + dyz)/2 − dz² is +0.02, with z along the axis of Vzz; Mn2's d orbitals hold 5.68 electrons, and dxy + dx²−y² − (dxz + dyz)/2 − dz² is +0.02, with z along the axis of Vzz. These counts move charge from anions to cations, so they compare only between sites with like neighbours, and to about 0.03 electron. A positive imbalance makes Vzz more positive, but uneven p orbitals, which aren't counted, often outweigh it.", "Where the asymmetry is near 1, Vzz's sign and axis say little."]}, "run_times": {"this_property": ["r²SCAN single point with electric field gradients, 2 runs (7 atoms, spin-polarised): 1.9 min (1,728 k-points) and 3.6 min (3,600 k-points) on 16 vCPUs (AMD EPYC).", "r²SCAN single point (7 atoms, 756 k-points, spin-polarised): 57 s on 16 vCPUs (AMD EPYC).", "Together these used 1.7 vCPU-hours."]}}